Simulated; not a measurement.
{"material": "amorphous Ti₀.₉Ta₀.₁O₂.₀₅ on 3C-SiC", "family": "amorphous insulators on silicon, germanium and other cubic channels", "design": {"channel": "3C-SiC", "host": "Ti", "guest": "Ta", "share": 0.1, "nitrogen": 0}, "what": "one periodic stack of amorphous Ti₀.₉Ta₀.₁O₂.₀₅ and 3C-SiC(001), with two interfaces", "formula": "Ta2Ti22C60O69Si70", "method": "A stack is periodic, with two abrupt interfaces on 3C-SiC(001), and has no native oxide, interlayer, hydrogen or fixed charge. Both of the channel's faces end in Si. The insulator has just enough extra anions to take the electrons of the faces' cut bonds. The insulator was melted and quenched between the faces by the learned potential PET-MAD, with every mass set to 25 u, under restraints that keep the channel whole, its back bonds free of anions, the anions apart and the film unpolarised. Then r²SCAN relaxed it for up to about eight steps at one k-point, with the channel's inner planes held, and lined up the two sides by the potentials at their atoms. The insulator's edges are medians over 6 cells of the glass alone, which PET-MAD quenched and r²SCAN relaxed. They are from PBE0 with 1/ε∞ of exact exchange, in one snapshot of PET-MAD's zero-point and 300 K vibrations. The channel's edges are HSE06's at r²SCAN's lattice, with the valence edge raised as spin–orbit coupling raises r²SCAN's. The code is our DFT code, but for the channel's lattice and spin–orbit shift and the glass's ε∞, which are VASP's.", "check_against_measurements": {"summary": "This method failed its check, against internal photoemission from one group on 12 channels and photoemission from seven groups on silicon. Between channels, a change in the insulator's conduction edge over the channel's valence edge was 0.68 eV off (root mean square), where 0.5 was allowed and predicting no change gives 0.70. A change of insulator was 0.69 eV off for electrons, against 0.64, and 0.87 for holes, against 0.92. Without silica, both were about twice as far off as predicting no change. Against internal photoemission, the conduction edges of insulators other than silica lay 0.5 eV too low on silicon, on average, and 0.5 eV too high on germanium. Barriers for holes were 0.7 eV too high on average, and Al₂O₃'s and HfO₂'s on silicon 0.9 to 2.3 eV too high. Nine of the alloy channels weren't compared, SiGe among them. The channel's gap, which the barrier for electrons subtracts, is unchecked, as are the density, the permittivity and the bonds.", "properties": {}}, "caveats": ["The potential feels no long-range field, and it sets where the ions near the interface end up, and so the interface's dipole. Melting eight pairs again in r²SCAN moved their mean barriers by up to 0.7 eV, and the standard errors leave that out.", "A stack has a gap if r²SCAN gives it over 0.3 eV at its one k-point. The others are averaged in, and the mean is unsound if they are the majority.", "By our own rule, a cell is partly crystallised if its cations' strongest Bragg peak is over half a perfect crystal's. Glassy ones have 0.15 to 0.4 of it, and some lie between.", "The hybrid's gaps of these glasses can miss those of real films by about 2 eV either way. Silica's is 9.9 eV against a measured 8.9 (Afanas'ev and Stesmans, 2000)."], "this_stack": {"electron_barrier_ev": 1.022, "hole_barrier_ev": 1.409, "r2scan_gap_at_one_k_point_ev": 2.342}, "mean_of_all_stacks": {"electron_barrier_ev": 0.853, "hole_barrier_ev": 1.579, "percent_with_a_gap": 100.0}, "partly_crystallised": false, "strongest_bragg_peak_of_the_cations": 0.349, "mean_atom_of_the_channel_faces": {"bonds_to_insulator_anions": 2.0, "bonds_to_insulator_cations": 0.0, "bonds_along_the_face": 0.0, "share_with_under_four_bonds": 0.0}, "largest_force_left_ev_angstrom": 0.144, "quench_ps": 13.8, "structure_from_learned_potential": {"lattice_angstrom": [[8.708, 4.354, 0.0], [-4.354, 8.708, 0.0], [0.0, 0.0, 29.655]], "sites_fractional": [["Si", 0.995, 0.9992, 0.4384], ["Si", 0.2942, 0.0999, 0.4411], ["Si", 0.1599, 0.408, 0.4477], ["Si", 0.5296, 0.5255, 0.4464], ["Si", 0.403, 0.8033, 0.4378], ["Si", 0.7004, 0.9003, 0.4379], ["Si", 0.5921, 0.2, 0.4394], ["Si", 0.8816, 0.2944, 0.4376], ["Si", 0.8193, 0.6047, 0.4354], ["Si", 0.1064, 0.7029, 0.4384], ["C", 0.2427, 0.2579, 0.4094], ["C", 0.3487, 0.9541, 0.4036], ["C", 0.4555, 0.6515, 0.4042], ["C", 0.545, 0.3591, 0.408], ["C", 0.6465, 0.0513, 0.4032], ["C", 0.7536, 0.7527, 0.4019], ["C", 0.8508, 0.4482, 0.4012], ["C", 0.9443, 0.1479, 0.4028], ["C", 0.0509, 0.8516, 0.403], ["C", 0.1483, 0.5493, 0.4036], ["Si", 0.0979, 0.2018, 0.3682], ["Si", 0.2002, 0.901, 0.3666], ["Si", 0.302, 0.5973, 0.368], ["Si", 0.3951, 0.3058, 0.3702], ["Si", 0.4983, 0.0011, 0.3665], ["Si", 0.6022, 0.7007, 0.3662], ["Si", 0.6968, 0.4014, 0.3672], ["Si", 0.797, 0.0989, 0.3662], ["Si", 0.9023, 0.8016, 0.3659], ["Si", 0.0013, 0.4992, 0.3659], ["C", 0.15, 0.05, 0.3304], ["C", 0.45, 0.15, 0.3304], ["C", 0.35, 0.45, 0.3304], ["C", 0.65, 0.55, 0.3304], ["C", 0.55, 0.85, 0.3304], ["C", 0.85, 0.95, 0.3304], ["C", 0.75, 0.25, 0.3304], ["C", 0.05, 0.35, 0.3304], ["C", 0.95, 0.65, 0.3304], ["C", 0.25, 0.75, 0.3304], ["Si", 0.0, 0.0, 0.2937], ["Si", 0.3, 0.1, 0.2937], ["Si", 0.2, 0.4, 0.2937], ["Si", 0.5, 0.5, 0.2937], ["Si", 0.4, 0.8, 0.2937], ["Si", 0.7, 0.9, 0.2937], ["Si", 0.6, 0.2, 0.2937], ["Si", 0.9, 0.3, 0.2937], ["Si", 0.8, 0.6, 0.2937], ["Si", 0.1, 0.7, 0.2937], ["C", 0.25, 0.25, 0.2569], ["C", 0.35, 0.95, 0.2569], ["C", 0.45, 0.65, 0.2569], ["C", 0.55, 0.35, 0.2569], ["C", 0.65, 0.05, 0.2569], ["C", 0.75, 0.75, 0.2569], ["C", 0.85, 0.45, 0.2569], ["C", 0.95, 0.15, 0.2569], ["C", 0.05, 0.85, 0.2569], ["C", 0.15, 0.55, 0.2569], ["Si", 0.1, 0.2, 0.2202], ["Si", 0.2, 0.9, 0.2202], ["Si", 0.3, 0.6, 0.2202], ["Si", 0.4, 0.3, 0.2202], ["Si", 0.5, 1.0, 0.2202], ["Si", 0.6, 0.7, 0.2202], ["Si", 0.7, 0.4, 0.2202], ["Si", 0.8, 0.1, 0.2202], ["Si", 0.9, 0.8, 0.2202], ["Si", 1.0, 0.5, 0.2202], ["C", 0.15, 0.05, 0.1835], ["C", 0.45, 0.15, 0.1835], ["C", 0.35, 0.45, 0.1835], ["C", 0.65, 0.55, 0.1835], ["C", 0.55, 0.85, 0.1835], ["C", 0.85, 0.95, 0.1835], ["C", 0.75, 0.25, 0.1835], ["C", 0.05, 0.35, 0.1835], ["C", 0.95, 0.65, 0.1835], ["C", 0.25, 0.75, 0.1835], ["Si", 0.0, 0.0, 0.1468], ["Si", 0.3, 0.1, 0.1468], ["Si", 0.2, 0.4, 0.1468], ["Si", 0.5, 0.5, 0.1468], ["Si", 0.4, 0.8, 0.1468], ["Si", 0.7, 0.9, 0.1468], ["Si", 0.6, 0.2, 0.1468], ["Si", 0.9, 0.3, 0.1468], ["Si", 0.8, 0.6, 0.1468], ["Si", 0.1, 0.7, 0.1468], ["C", 0.25, 0.25, 0.1101], ["C", 0.35, 0.95, 0.1101], ["C", 0.45, 0.65, 0.1101], ["C", 0.55, 0.35, 0.1101], ["C", 0.65, 0.05, 0.1101], ["C", 0.75, 0.75, 0.1101], ["C", 0.85, 0.45, 0.1101], ["C", 0.95, 0.15, 0.1101], ["C", 0.05, 0.85, 0.1101], ["C", 0.15, 0.55, 0.1101], ["Si", 0.0984, 0.2036, 0.0752], ["Si", 0.1994, 0.9011, 0.0737], ["Si", 0.2991, 0.5998, 0.0702], ["Si", 0.3996, 0.2998, 0.0737], ["Si", 0.5014, 0.9973, 0.0748], ["Si", 0.5958, 0.6971, 0.0718], ["Si", 0.6975, 0.4003, 0.0727], ["Si", 0.7994, 0.1008, 0.0746], ["Si", 0.9001, 0.8016, 0.0733], ["Si", 0.0026, 0.5036, 0.0723], ["C", 0.1468, 0.0554, 0.0399], ["C", 0.4535, 0.1466, 0.0397], ["C", 0.3443, 0.4435, 0.0335], ["C", 0.6406, 0.5463, 0.0329], ["C", 0.5488, 0.8502, 0.0364], ["C", 0.8476, 0.9532, 0.0379], ["C", 0.7511, 0.2484, 0.0378], ["C", 0.0494, 0.3503, 0.0373], ["C", 0.9531, 0.6552, 0.0337], ["C", 0.2505, 0.7558, 0.0328], ["Si", 0.9937, 0.0207, 0.0037], ["Si", 0.3003, 0.1007, 0.0062], ["Si", 0.1967, 0.3721, 0.9969], ["Si", 0.4936, 0.4639, 0.993], ["Si", 0.3989, 0.8267, 0.9969], ["Si", 0.7014, 0.896, 0.0013], ["Si", 0.6052, 0.1838, 0.003], ["Si", 0.8976, 0.3064, 0.0019], ["Si", 0.7968, 0.6009, 0.0007], ["Si", 0.0929, 0.7388, 0.9956], ["O", 0.4259, 0.9837, 0.6182], ["O", 0.2027, 0.4923, 0.4927], ["Ti", 0.3306, 0.8213, 0.6288], ["O", 0.3077, 0.9802, 0.5352], ["Ti", 0.6452, 0.8895, 0.6241], ["O", 0.4181, 0.5937, 0.77], ["Ti", 0.4642, 0.6523, 0.7089], ["O", 0.0704, 0.3347, 0.6799], ["O", 0.5591, 0.8325, 0.5611], ["O", 0.0411, 0.03, 0.7137], ["O", 0.027, 0.2657, 0.5859], ["O", 0.3399, 0.9706, 0.9758], ["Ti", 0.7091, 0.4482, 0.5941], ["O", 0.3162, 0.8094, 0.8706], ["Ti", 0.1255, 0.9268, 0.5512], ["O", 0.2553, 0.7561, 0.4618], ["O", 0.4617, 0.5635, 0.4955], ["O", 0.6979, 0.5156, 0.8082], ["O", 0.8862, 0.1305, 0.6431], ["O", 0.2652, 0.4196, 0.5751], ["O", 0.7392, 0.2459, 0.4647], ["Ti", 0.3862, 0.657, 0.9034], ["O", 0.2192, 0.8652, 0.7746], ["Ti", 0.507, 0.5109, 0.8132], ["O", 0.8234, 0.5086, 0.6405], ["O", 0.959, 0.6526, 0.4625], ["Ti", 0.4712, 0.0197, 0.5597], ["Ta", 0.6177, 0.9723, 0.7402], ["O", 0.4634, 0.3039, 0.7219], ["O", 0.2204, 0.2788, 0.7564], ["O", 0.7153, 0.5984, 0.5557], ["Ti", 0.0888, 0.5406, 0.9072], ["O", 0.4712, 0.0693, 0.7626], ["O", 0.2767, 0.8114, 0.6888], ["O", 0.3187, 0.5306, 0.6896], ["O", 0.6871, 0.557, 0.464], ["Ti", 0.9282, 0.6613, 0.6335], ["O", 0.653, 0.0415, 0.9755], ["O", 0.285, 0.0961, 0.8314], ["O", 0.5612, 0.318, 0.974], ["O", 0.4541, 0.3357, 0.8196], ["O", 0.9463, 0.1616, 0.9757], ["O", 0.6078, 0.5389, 0.7044], ["Ti", 0.1212, 0.3747, 0.6165], ["O", 0.4199, 0.515, 0.9477], ["O", 0.0164, 0.7193, 0.6823], ["O", 0.8057, 0.7999, 0.6221], ["O", 0.9665, 0.0271, 0.5492], ["O", 0.2608, 0.231, 0.9758], ["O", 0.2434, 0.5471, 0.8757], ["Ti", 0.6279, 0.3543, 0.6971], ["O", 0.033, 0.9361, 0.8433], ["Ti", 0.1932, 0.5943, 0.5478], ["O", 0.095, 0.7525, 0.5324], ["O", 0.3339, 0.6899, 0.5754], ["O", 0.8472, 0.9487, 0.4635], ["O", 0.7727, 0.7812, 0.8425], ["O", 0.7725, 0.3043, 0.5637], ["O", 0.4531, 0.7614, 0.9509], ["O", 0.6825, 0.0412, 0.5856], ["O", 0.7854, 0.2644, 0.7174], ["Ta", 0.1056, 0.8522, 0.7226], ["O", 0.9633, 0.7903, 0.7643], ["Ti", 0.2208, 0.9215, 0.8339], ["O", 0.5092, 0.7511, 0.6503], ["O", 0.1157, 0.4169, 0.9513], ["O", 0.5153, 0.498, 0.588], ["O", 0.447, 0.1459, 0.4659], ["O", 0.0636, 0.5644, 0.5976], ["O", 0.2947, 0.2775, 0.6442], ["Ti", 0.8882, 0.8857, 0.8091], ["O", 0.7516, 0.7495, 0.9745], ["O", 0.1587, 0.8886, 0.6096], ["Ti", 0.7468, 0.6077, 0.8579], ["O", 0.142, 0.0456, 0.4657], ["O", 0.1349, 0.6759, 0.9469], ["Ti", 0.2833, 0.3547, 0.7028], ["Ti", 0.5353, 0.6463, 0.548], ["O", 0.9111, 0.5521, 0.8818], ["O", 0.5446, 0.6066, 0.8697], ["Ti", 0.4209, 0.3331, 0.5996], ["O", 0.5953, 0.3227, 0.6379], ["O", 0.0384, 0.887, 0.9748], ["O", 0.7716, 0.0028, 0.7776], ["O", 0.4651, 0.2095, 0.5588], ["O", 0.6527, 0.9911, 0.6791], ["O", 0.8452, 0.4522, 0.9757], ["Ti", 0.9466, 0.1942, 0.6944], ["Ti", 0.3609, 0.205, 0.7887], ["O", 0.5519, 0.8509, 0.4642], ["O", 0.0154, 0.3387, 0.4668], ["Ti", 0.8545, 0.1413, 0.582], ["O", 0.5601, 0.7965, 0.7423]]}, "structure_after_r2scan": {"lattice_angstrom": [[8.708, 4.354, 0.0], [-4.354, 8.708, 0.0], [0.0, 0.0, 29.655]], "sites_fractional": [["Si", 0.999, 0.0007, 0.4389], ["Si", 0.2956, 0.1019, 0.4394], ["Si", 0.1651, 0.3939, 0.4436], ["Si", 0.5247, 0.5178, 0.4452], ["Si", 0.4029, 0.8058, 0.4396], ["Si", 0.7039, 0.9033, 0.4381], ["Si", 0.5921, 0.2008, 0.439], ["Si", 0.8821, 0.295, 0.4374], ["Si", 0.82, 0.6065, 0.4369], ["Si", 0.1056, 0.7013, 0.4381], ["C", 0.2428, 0.2544, 0.406], ["C", 0.3505, 0.9527, 0.4038], ["C", 0.4556, 0.6522, 0.4059], ["C", 0.5459, 0.3591, 0.407], ["C", 0.6474, 0.0517, 0.4033], ["C", 0.7538, 0.7529, 0.4029], ["C", 0.8484, 0.4509, 0.4021], ["C", 0.9447, 0.148, 0.4028], ["C", 0.0513, 0.8513, 0.4033], ["C", 0.1487, 0.5469, 0.4042], ["Si", 0.0972, 0.2003, 0.3673], ["Si", 0.2008, 0.9007, 0.3669], ["Si", 0.3015, 0.5976, 0.3683], ["Si", 0.3956, 0.3044, 0.369], ["Si", 0.4992, 0.0006, 0.3667], ["Si", 0.6024, 0.7008, 0.3669], ["Si", 0.6973, 0.4021, 0.367], ["Si", 0.7979, 0.099, 0.3663], ["Si", 0.9025, 0.8018, 0.3663], ["Si", 0.0004, 0.4993, 0.3662], ["C", 0.15, 0.05, 0.3304], ["C", 0.45, 0.15, 0.3304], ["C", 0.35, 0.45, 0.3304], ["C", 0.65, 0.55, 0.3304], ["C", 0.55, 0.85, 0.3304], ["C", 0.85, 0.95, 0.3304], ["C", 0.75, 0.25, 0.3304], ["C", 0.05, 0.35, 0.3304], ["C", 0.95, 0.65, 0.3304], ["C", 0.25, 0.75, 0.3304], ["Si", 0.0, 0.0, 0.2937], ["Si", 0.3, 0.1, 0.2937], ["Si", 0.2, 0.4, 0.2937], ["Si", 0.5, 0.5, 0.2937], ["Si", 0.4, 0.8, 0.2937], ["Si", 0.7, 0.9, 0.2937], ["Si", 0.6, 0.2, 0.2937], ["Si", 0.9, 0.3, 0.2937], ["Si", 0.8, 0.6, 0.2937], ["Si", 0.1, 0.7, 0.2937], ["C", 0.25, 0.25, 0.2569], ["C", 0.35, 0.95, 0.2569], ["C", 0.45, 0.65, 0.2569], ["C", 0.55, 0.35, 0.2569], ["C", 0.65, 0.05, 0.2569], ["C", 0.75, 0.75, 0.2569], ["C", 0.85, 0.45, 0.2569], ["C", 0.95, 0.15, 0.2569], ["C", 0.05, 0.85, 0.2569], ["C", 0.15, 0.55, 0.2569], ["Si", 0.1, 0.2, 0.2202], ["Si", 0.2, 0.9, 0.2202], ["Si", 0.3, 0.6, 0.2202], ["Si", 0.4, 0.3, 0.2202], ["Si", 0.5, 1.0, 0.2202], ["Si", 0.6, 0.7, 0.2202], ["Si", 0.7, 0.4, 0.2202], ["Si", 0.8, 0.1, 0.2202], ["Si", 0.9, 0.8, 0.2202], ["Si", 1.0, 0.5, 0.2202], ["C", 0.15, 0.05, 0.1835], ["C", 0.45, 0.15, 0.1835], ["C", 0.35, 0.45, 0.1835], ["C", 0.65, 0.55, 0.1835], ["C", 0.55, 0.85, 0.1835], ["C", 0.85, 0.95, 0.1835], ["C", 0.75, 0.25, 0.1835], ["C", 0.05, 0.35, 0.1835], ["C", 0.95, 0.65, 0.1835], ["C", 0.25, 0.75, 0.1835], ["Si", 0.0, 0.0, 0.1468], ["Si", 0.3, 0.1, 0.1468], ["Si", 0.2, 0.4, 0.1468], ["Si", 0.5, 0.5, 0.1468], ["Si", 0.4, 0.8, 0.1468], ["Si", 0.7, 0.9, 0.1468], ["Si", 0.6, 0.2, 0.1468], ["Si", 0.9, 0.3, 0.1468], ["Si", 0.8, 0.6, 0.1468], ["Si", 0.1, 0.7, 0.1468], ["C", 0.25, 0.25, 0.1101], ["C", 0.35, 0.95, 0.1101], ["C", 0.45, 0.65, 0.1101], ["C", 0.55, 0.35, 0.1101], ["C", 0.65, 0.05, 0.1101], ["C", 0.75, 0.75, 0.1101], ["C", 0.85, 0.45, 0.1101], ["C", 0.95, 0.15, 0.1101], ["C", 0.05, 0.85, 0.1101], ["C", 0.15, 0.55, 0.1101], ["Si", 0.099, 0.2026, 0.0751], ["Si", 0.1997, 0.8999, 0.0734], ["Si", 0.2998, 0.5992, 0.0701], ["Si", 0.4007, 0.2981, 0.0736], ["Si", 0.5016, 0.9954, 0.0747], ["Si", 0.5966, 0.696, 0.0719], ["Si", 0.6988, 0.3988, 0.073], ["Si", 0.8, 0.0998, 0.0748], ["Si", 0.9004, 0.8012, 0.0733], ["Si", 0.003, 0.5031, 0.0723], ["C", 0.1473, 0.0543, 0.0401], ["C", 0.4541, 0.1443, 0.04], ["C", 0.3484, 0.4433, 0.0334], ["C", 0.6437, 0.5445, 0.0337], ["C", 0.5486, 0.8477, 0.0362], ["C", 0.8478, 0.9524, 0.0383], ["C", 0.7524, 0.2469, 0.0384], ["C", 0.0508, 0.3501, 0.0374], ["C", 0.9535, 0.6547, 0.0343], ["C", 0.2503, 0.7533, 0.0323], ["Si", 0.9939, 0.0203, 0.0042], ["Si", 0.3016, 0.0974, 0.0065], ["Si", 0.2017, 0.3695, 0.9986], ["Si", 0.5033, 0.4603, 0.9948], ["Si", 0.3993, 0.8227, 0.9962], ["Si", 0.702, 0.894, 0.0018], ["Si", 0.6071, 0.1796, 0.0039], ["Si", 0.8984, 0.3052, 0.0024], ["Si", 0.7988, 0.5996, 0.0013], ["Si", 0.0905, 0.7382, 0.9959], ["O", 0.5026, 0.9, 0.6106], ["O", 0.2386, 0.4384, 0.4891], ["Ti", 0.4038, 0.7411, 0.627], ["O", 0.3608, 0.9055, 0.5322], ["Ti", 0.7171, 0.8174, 0.621], ["O", 0.4725, 0.5437, 0.7658], ["Ti", 0.5357, 0.5858, 0.7065], ["O", 0.148, 0.25, 0.6715], ["O", 0.636, 0.751, 0.5541], ["O", 0.1123, 0.9519, 0.7064], ["O", 0.1036, 0.1757, 0.5781], ["O", 0.3411, 0.9679, 0.9761], ["Ti", 0.7856, 0.3725, 0.5861], ["O", 0.4019, 0.7889, 0.8608], ["Ti", 0.1891, 0.8425, 0.5544], ["O", 0.2532, 0.7535, 0.4622], ["O", 0.4679, 0.5294, 0.4972], ["O", 0.7477, 0.4815, 0.8055], ["O", 0.9535, 0.0543, 0.638], ["O", 0.3413, 0.3386, 0.5665], ["O", 0.7381, 0.2495, 0.4643], ["Ti", 0.4327, 0.6414, 0.9008], ["O", 0.2944, 0.8198, 0.7673], ["Ti", 0.5608, 0.4682, 0.8111], ["O", 0.8915, 0.4322, 0.635], ["O", 0.9601, 0.6543, 0.4638], ["Ti", 0.5336, 0.9315, 0.5511], ["Ta", 0.6956, 0.9053, 0.736], ["O", 0.5419, 0.2231, 0.7146], ["O", 0.3009, 0.2164, 0.749], ["O", 0.803, 0.52, 0.5475], ["Ti", 0.1167, 0.5383, 0.9071], ["O", 0.5575, 0.0031, 0.7638], ["O", 0.3543, 0.7217, 0.6883], ["O", 0.4007, 0.4517, 0.6836], ["O", 0.684, 0.5642, 0.4675], ["Ti", 0.002, 0.5814, 0.6283], ["O", 0.6542, 0.0387, 0.976], ["O", 0.3513, 0.0606, 0.8245], ["O", 0.5653, 0.3134, 0.9752], ["O", 0.5252, 0.2884, 0.8141], ["O", 0.947, 0.161, 0.9763], ["O", 0.6778, 0.466, 0.7037], ["Ti", 0.1983, 0.2863, 0.6084], ["O", 0.4494, 0.5129, 0.947], ["O", 0.088, 0.6381, 0.6776], ["O", 0.8759, 0.7209, 0.6192], ["O", 0.0297, 0.9354, 0.5458], ["O", 0.2626, 0.2284, 0.9768], ["O", 0.2772, 0.5537, 0.8774], ["Ti", 0.7031, 0.2866, 0.6904], ["O", 0.1044, 0.8853, 0.8367], ["Ti", 0.2724, 0.5191, 0.545], ["O", 0.1533, 0.667, 0.5392], ["O", 0.4014, 0.6193, 0.5789], ["O", 0.8492, 0.9525, 0.4643], ["O", 0.8323, 0.7473, 0.8368], ["O", 0.848, 0.2245, 0.5574], ["O", 0.4528, 0.7593, 0.9496], ["O", 0.7573, 0.9603, 0.5807], ["O", 0.8605, 0.1976, 0.7105], ["Ta", 0.1785, 0.7765, 0.7177], ["O", 0.0458, 0.7135, 0.7617], ["Ti", 0.2926, 0.8854, 0.8252], ["O", 0.5851, 0.6794, 0.6479], ["O", 0.134, 0.4198, 0.9518], ["O", 0.5932, 0.4184, 0.5735], ["O", 0.4448, 0.1516, 0.4637], ["O", 0.1408, 0.4735, 0.5954], ["O", 0.3762, 0.1985, 0.6354], ["Ti", 0.966, 0.8251, 0.8024], ["O", 0.7522, 0.7477, 0.9754], ["O", 0.2299, 0.8236, 0.6131], ["Ti", 0.7904, 0.5783, 0.8546], ["O", 0.1475, 0.0501, 0.4639], ["O", 0.1221, 0.6777, 0.9461], ["Ti", 0.3617, 0.278, 0.6943], ["Ti", 0.6242, 0.5741, 0.537], ["O", 0.9469, 0.5162, 0.8795], ["O", 0.5928, 0.5687, 0.8674], ["Ti", 0.4996, 0.2536, 0.5904], ["O", 0.6663, 0.2579, 0.6305], ["O", 0.0374, 0.887, 0.9755], ["O", 0.8625, 0.9404, 0.7662], ["O", 0.5419, 0.1206, 0.5517], ["O", 0.7179, 0.9247, 0.6741], ["O", 0.8482, 0.4515, 0.9763], ["Ti", 0.0193, 0.118, 0.6884], ["Ti", 0.4451, 0.1516, 0.7818], ["O", 0.5561, 0.8569, 0.4666], ["O", 0.0173, 0.3399, 0.4653], ["Ti", 0.9241, 0.0598, 0.5768], ["O", 0.6442, 0.7275, 0.7386]]}, "definitions": "The barrier for holes is the channel's valence edge less the insulator's, and that for electrons is the insulator's conduction edge less the channel's. By our own rule, the glass's valence edge passes over one filled level for every 20 anions, which in oxides usually puts it 0.2 to 0.7 eV under the highest, and with nitrogen can put it further. Its conduction edge passes over up to as many empty levels that are spread over fewer than ten atoms.", "run_times": ["r²SCAN and HSE06 on the channel's crystal in our DFT code (8 atoms): 9 s on 16 vCPUs (AMD EPYC).", "melt, quench and vibrations of the glass with PET-MAD, 6 runs (107 atoms): 2,342 to 2,543 s each on 4 vCPUs (AMD EPYC).", "r²SCAN relaxation of the glass in our DFT code, 6 runs (107 atoms): 296 to 766 s each on 16 vCPUs (AMD EPYC).", "levels of the glass in our DFT code, once with HSE06 and twice with dielectric-dependent PBE0, 6 runs (107 atoms): 340 to 568 s each on 16 vCPUs (AMD EPYC, Intel Xeon).", "melt and quench of the insulator on the channel with PET-MAD, 10 runs (223 atoms): 997 to 1,566 s each on 16 vCPUs (AMD EPYC).", "r²SCAN relaxation of the stack in our DFT code, 10 runs (223 atoms): 103 to 245 s each on 16 vCPUs (AMD EPYC, Intel Xeon)."]}